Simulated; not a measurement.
{"formula": "MnV2Br6", "space_group": "C2/m", "property": "band gap", "method": {"name": "HSE06, without phonons or spin–orbit coupling", "program": "dft", "known_error": "In our tests on 44 magnetic insulators of 3d metals, HSE06 missed the measured gap, mostly an edge of absorption, by 0.7 eV on average, and was usually too wide."}, "notes": ["Whether the gap is direct is judged in the zone of the magnetic cell, which is twice as large as the crystal's primitive cell and folds its bands.", "Excitations within a partly filled d shell can absorb light far below this gap.", "The remaining notes are on the crystal's structure and ground state.", "r²SCAN+U+rVV10 can choose the wrong magnetic order, or give one to a crystal that really has none."], "values": {"band_gap_eV": 3.58, "gap_type": "indirect", "least_direct_gap_eV": 3.64, "sizes_of_the_largest_moments_within_atomic_spheres_μB": {"Mn": 4.54, "V": 2.58}}, "structure": {"cell": {"a": 14.03, "b": 3.826, "c": 9.072, "beta": 105.92}, "sites": [["Mn", "2a", 0, 0, 0], ["V", "4i", 0.3322, 0, 0.6649], ["Br", "4i", 0.0328, 0, 0.3064], ["Br", "4i", 0.3025, 0, 0.364], ["Br", "4i", 0.3614, 0, 0.9665]], "relaxed_in": "r²SCAN+U+rVV10 (U = 1.7 eV on Mn and 1 eV on V)", "starting_structure": "a calculated one from the Alexandria database"}, "ground_state": {"method": "r²SCAN+U+rVV10", "program": "dft", "energy_above_hull_meV_per_atom": 0, "band_gap_eV": 2.84, "magnetic_order": "antiferromagnetic"}, "run_times": {"this_property": ["HSE06 single point with band energies (18 atoms, 24 k-points, bands at 5 k-points, spin-polarised): 91 s on 16 vCPUs (Intel Xeon)."]}}